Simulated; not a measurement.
{"formula": "BaSrZn2", "space_group": "P4/mmm", "property": "plasma frequency and Fermi velocity", "method": {"name": "r²SCAN", "program": "The DFT code and BoltzTraP2 26.3.1", "known_error": "In our tests on 28 metals, its plasma frequencies missed the measured ones by 13% in the median and were mostly too high, most of all in the magnets Fe and FeSn, at 1.7 and 2.6 times the measured."}, "notes": ["BoltzTraP2 interpolated the bands from 165 irreducible k-points. The sums over the Fermi surface are at 300 K, without spin–orbit coupling. The plasma frequency is Drude's, unscreened. All electrons are taken to have one mean free path λ, which isn't calculated. Correlations that make electrons heavier are left out."], "structure": {"cell": {"a": 5.638, "c": 3.975}, "sites": [["Ba", "1a", 0, 0, 0], ["Sr", "1c", 0.5, 0.5, 0], ["Zn", "2e", 0, 0.5, 0.5]], "relaxed_in": "r²SCAN", "starting_structure": "a calculated one from the Alexandria database"}, "values": {"plasma_frequency_eV": 4.49, "rms_fermi_velocity_1e5_m_per_s": 6.07, "resistivity_times_mean_free_path_1e-16_ohm_m2": 15.7, "lowest_plasma_frequency_eV": 4.34, "highest_plasma_frequency_eV": 4.78, "resistivity_times_mean_free_path_along_best_axis_1e-16_ohm_m2": 14.2, "resistivity_times_mean_free_path_along_worst_axis_1e-16_ohm_m2": 16.5}, "ground_state": {"method": "r²SCAN", "program": "dft", "energy_above_hull_meV_per_atom": 58, "magnetic_order": "none"}, "notes_on_the_results": {"notes": ["The plasma frequency is 4.34 eV in the ab plane and 4.78 along c, with a root mean square of 4.49. On their own k-mesh, these sums have 0.66 states per eV and atom at the Fermi level.", "The resistivity times λ is 16.5 × 10⁻¹⁶ Ω m² in the ab plane and 14.2 along c, with a harmonic mean of 15.7.", "The remaining notes are on the crystal's structure and ground state.", "The crystal lies 58 meV per atom above another structure of this formula, one from Alexandria in space group R3m."]}, "run_times": {"this_property": ["r²SCAN single point with band energies, 3 runs (4 atoms, 350 k-points): from 13 s (bands at 69 k-points) to 21 s (bands at 320 k-points) on 4 vCPUs (Intel Xeon), summing to 48 s.", "BoltzTraP2, band interpolation and Boltzmann transport, 2 runs (4 atoms, 4 bands): 6 s (165 irreducible k-points) and 7 s (69 irreducible k-points) on 4 vCPUs (AMD EPYC).", "Together these used 4.1 vCPU-minutes."]}}